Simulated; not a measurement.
{"formula": "CuBC4N4", "space_group": "P-43m", "property": "dielectric response", "method": {"name": "r²SCAN perturbation theory, at 0 K", "program": "dft", "known_error": "In our tests against measurements, in r²SCAN, electronic permittivities under 5, in transition metals' compounds, were typically 10% off (4 crystals), and static ones under 20 were 4% off (85, mostly measured at room temperature)."}, "notes": ["Our six compounds of Cu had electronic permittivities 15 to 38% too high.", "The indices and the reflectance, at normal incidence, hold well below the gap and above the vibrations, and the polarisability is by Clausius and Mossotti's relation.", "Tensors have x along a and y in the plane of a and b, and a Born tensor is that of the atom at its site's listed position, with a row for each direction of the field.", "The listed frequencies are harmonic, at Γ and transverse, with each degenerate set given once. Stability away from Γ wasn't calculated.", "The static permittivity is for a cell that keeps its shape, so it leaves out any part from a piezoelectric strain.", "The remaining notes are on the crystal's structure and ground state.", "The gap in r²SCAN is typically 20 to 30% too narrow, by our tests."], "structure": {"cell": {"a": 5.385}, "sites": [["Cu", "1a", 0, 0, 0], ["B", "1b", 0.5, 0.5, 0.5], ["C", "4e", 0.3303, 0.3303, 0.3303], ["N", "4e", 0.2067, 0.2067, 0.2067]], "relaxed_in": "r²SCAN", "starting_structure": "a measured one from the Crystallography Open Database"}, "values": {"static_permittivity": 3.3, "electronic_permittivity": 3.12, "ionic_permittivity": 0.18, "refractive_index": 1.77, "principal_refractive_indices": [1.767, 1.767, 1.767], "birefringence": 0.0, "reflectance_below_the_gap": 0.077, "electronic_polarisability_Å3_per_formula_unit": 15.4, "static_permittivity_tensor": [[3.3, 0, 0], [0, 3.3, 0], [0, 0, 3.3]], "electronic_permittivity_tensor": [[3.12, 0, 0], [0, 3.12, 0], [0, 0, 3.12]], "born_charges_e": [{"site": "Cu", "mean": -0.11}, {"site": "B", "mean": 1.49}, {"site": "C", "mean": -0.48, "tensor": [[-0.48, -0.33, -0.33], [-0.33, -0.48, -0.33], [-0.33, -0.33, -0.48]]}, {"site": "N", "mean": 0.14, "tensor": [[0.14, 0.36, 0.36], [0.36, 0.14, 0.36], [0.36, 0.36, 0.14]]}], "infrared_active_frequencies_cm-1": [179, 309, 513, 955, 2286], "permittivity_that_each_adds": [0.01, 0.09, 0.0, 0.05, 0.01], "other_optical_frequencies_cm-1": [83, 223, 339, 527, 595, 2315], "highest_polar_longitudinal_frequency_cm-1": 2291}, "ground_state": {"method": "r²SCAN", "program": "dft", "energy_above_hull_meV_per_atom": 492, "magnetic_order": "none"}, "notes_on_the_results": {"notes": ["Of the 0.18 that the ions add to the mean permittivity, 0.09 comes from the vibration at 309 cm⁻¹ (kinetic energy 58% N, 23% C and 13% B), 0.05 from that at 955 cm⁻¹ (78% B and 13% N) and 0.01 from that at 2286 cm⁻¹ (58% C and 42% N). The polar vibrations' mean frequency, weighted by what each adds and taken over inverse squares, is 360 cm⁻¹.", "The lowest optical vibration's kinetic energy is 71% N and 29% C, and the highest one's 58% C and 42% N."]}, "run_times": {"this_property": ["r²SCAN DFPT Γ-point phonons, permittivity and Born charges with their ground state (10 atoms, 54 k-points, further k-points of its own for the field's response): 51 s on 4 vCPUs (AMD EPYC)."]}}